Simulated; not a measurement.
{"formula": "CsGdCdSe3", "space_group": "Cmcm", "property": "a calculation that gave no result", "of": {"calculation": "magnetocrystalline anisotropy", "settings": {"functional": "r2SCAN", "self-consistent": true}}, "method": {"name": "magnetocrystalline anisotropy, for the crystal as relaxed in r²SCAN+rVV10", "program": "dft"}, "notes": ["The remaining notes are on the crystal's structure and ground state.", "The gap in r²SCAN+rVV10 is typically 20 to 30% too narrow, by our tests.", "r²SCAN+rVV10 can choose the wrong magnetic order, or give one to a crystal that really has none."], "structure": {"cell": {"a": 4.281, "b": 15.797, "c": 11.156}, "sites": [["Cs", "4c", 0, 0.2571, 0.25], ["Gd", "4a", 0, 0, 0], ["Cd", "4c", 0, 0.5423, 0.25], ["Se", "4c", 0, 0.9403, 0.25], ["Se", "8f", 0, 0.3782, 0.5463]], "relaxed_in": "r²SCAN+rVV10", "starting_structure": "a measured one from the Crystallography Open Database"}, "ground_state": {"method": "r²SCAN+rVV10", "program": "dft", "energy_above_hull_meV_per_atom": 0, "magnetic_order": "antiferromagnetic"}, "notes_on_the_results": {"notes": ["The anisotropy is not settled, since the spins' response to spin–orbit coupling comes out unstable. An unstable response may be the method's fault, or the calculated collinear order may be no minimum."]}, "run_times": {"this_calculation": ["r²SCAN single point with force-theorem magnetic anisotropy, stopped by an error, 3 runs (24 atoms, 12 k-points, spin-polarised): 94 s to 2.5 min each on 16 vCPUs (AMD EPYC), summing to 5.7 min."]}}